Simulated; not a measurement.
{"formula": "AlAs", "space_group": "P6_3mc", "property": "point defect", "of": {"defect": "Se on As's site"}, "method": {"name": "HSE06 supercell at one k-point, with the atoms held where r²SCAN left them after a search in PBEsol, and corrected for its size", "program": "VASP 6.6.1, with our DFT code for the band gap and the permittivities, and pydefect 0.10.1 for the correction"}, "notes": ["Charges from +1 to −1 were calculated, in a supercell of 48 atoms whose images lie 10.4 Å apart. There, at one mean-value k-point, away from Γ, VASP relaxed twelve defect structures with PBEsol, and then, with r²SCAN, the best at each charge that the defect held. A relaxation stops, often at its first step in the second functional, once it is predicted to gain under 4 meV more in the first or 8 meV in the second, and that gain is counted. One that runs out of steps may have up to 50 meV left. The size correction (after Kumagai and Oba) uses a static permittivity of 10.0 to 10.7 by axis.", "Only the nearest neighbours are listed, so longer bonds may be left out.", "The remaining notes are on the crystal's structure and ground state.", "The gap in r²SCAN is typically 20 to 30% too narrow, by our tests."], "caution": "Some of these results are doubtful; see the notes after them.", "structure": {"cell": {"a": 4.007, "c": 6.586}, "sites": [["Al", "2b", "1/3", "2/3", 0], ["As", "2b", "1/3", "2/3", 0.3744]], "relaxed_in": "r²SCAN", "starting_structure": "a calculated one from the Alexandria database"}, "values": {"host_band_gap_eV": 2.39, "stable_charges": [1, -1], "further_charges_may_be_stable": true, "transition_levels": [{"charges": "+1/-1", "above_valence_band_eV": 2.29, "below_conduction_band_eV": 0.1}]}, "ground_state": {"method": "r²SCAN", "program": "our DFT code", "energy_above_hull_meV_per_atom": 6, "magnetic_order": "none"}, "notes_on_the_results": {"notes": ["VASP then ran HSE06 on three of the defect's structures and on the perfect cell, with the atoms held. Those are the states that were stable in r²SCAN or might become so, and the hybrid hasn't tested any other charge. The valence-band top is the perfect cell's highest level, moved by r²SCAN's step from its k-point to the true top, and the gap of 2.4 eV is HSE06's by our DFT code.", "As the Fermi level rises through the gap, the defect's charge goes from +1 to −1. (+1/−1) lies 2.29 eV above the valence-band top and 0.10 eV below the conduction-band bottom. It takes more than one electron at once, but there the charge 0 lies 0.06 eV higher by a hydrogen-like estimate, so near that a negative U isn't shown.", "Counting from the valence-band top, the study from r²SCAN's energies, in the same gap, has (+1/−1) at 2.27 eV.", "At a charge of +1, it has 4 Al at 2.55 Å, where As had 4 Al at 2.46 Å. At a charge of −1, it has 3 Al at 2.46 Å, where As had 4 Al at 2.46 Å (of which 1 Al is now 3.85 Å away), and one Al atom has moved 1.4 Å away from the defect's site.", "The level (+1/−1) lies so near the conduction-band bottom that the charge −1 may not be stable.", "The remaining notes are on the crystal's structure and ground state.", "The crystal lies 6 meV per atom above another structure of this formula, a measured one (COD 1540257) in space group F-43m."], "on_the_method": {"known_error": "Twenty donors' levels were 0.13 eV from measured ones on average, but the eight deeper than 0.1 eV were 0.3 off and the worst 1.2."}}, "run_times": {"this_property": ["Our DFT code, r²SCAN single point (4 atoms, 144 k-points): 5 s on 4 vCPUs (Intel Xeon).", "Our DFT code, HSE06 single point with band energies (4 atoms, 144 k-points, bands at 1 k-point): 11 s on 16 vCPUs (Intel Xeon).", "Our DFT code, r²SCAN single point with band energies (4 atoms, 245 k-points, bands at 4 k-points): 6 s on 4 vCPUs (Intel Xeon).", "Our DFT code, r²SCAN DFPT Γ-point phonons, permittivity and Born charges with their ground state (4 atoms, 196 k-points, 600-point k-mesh for the density and further k-points of its own for the field's response): 38 s on 4 vCPUs (AMD EPYC).", "pydefect, finite-size charge corrections, 13 runs: 2 to 4 s each on 4 vCPUs, summing to 43 s.", "Its runs, timed or not, include those on the perfect crystal, and the semilocal search for the defect's structures."]}}